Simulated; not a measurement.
{"formula": "Rb2SrV4O12", "space_group": "P4/nbm", "property": "refractive index and optical absorption", "method": {"name": "r²SCAN by independent particles, moved to HSE06's gap, without excitons, local fields, phonons or spin–orbit coupling", "program": "dft", "known_error": "In our tests on 54 crystals with direct gaps over 1.2 eV, it missed the refractive index measured below the gap by 3% on average, while Abbe numbers were about a quarter too high, and absorption near the edge was often only half the measured."}, "notes": ["The onsets share the error of HSE06's gap. In our tests on 35 oxides of early transition metals to which it gave over 4 eV, HSE06's gap was always wider than the measured one, mostly an edge of absorption, by 1.0 eV on average.", "The remaining notes are on the crystal's structure and ground state.", "In a chromate or an alkali metal's vanadate, the gap in r²SCAN can be too wide, as four were by 15 to 23% in our tests."], "values": {"refractive_index_at_long_wavelengths": 1.84, "electronic_permittivity": 3.38, "refractive_index_at_589_nm": 1.89, "refractive_index_at_589_nm_by_polarisation": {"across c": 1.85, "along c": 1.95}, "birefringence_at_long_wavelengths": 0.1, "birefringence_at_589_nm": 0.102, "abbe_number": 24, "onset_of_direct_absorption_at_1_per_μm_eV": 4.62, "onset_above_band_gap_eV": 0.21, "onset_of_direct_absorption_at_10_per_μm_eV": 4.96, "direct_absorption_at_589_nm_per_μm": 0, "efficiency_of_an_ideal_solar_cell_0.5_μm_thick_by_direct_absorption_percent": 0.0}, "structure": {"origin_choice": 2, "cell": {"a": 11.063, "c": 5.488}, "sites": [["Rb", "4e", 0, 0, 0], ["Sr", "2a", 0.25, 0.25, 0], ["V", "8l", 0.5284, 0.25, 0.5], ["O", "8m", 0.1217, 0.8783, 0.4322], ["O", "16n", 0.0559, 0.2208, 0.261]], "relaxed_in": "r²SCAN", "starting_structure": "a calculated one from the Materials Project"}, "ground_state": {"method": "r²SCAN", "program": "dft", "energy_above_hull_meV_per_atom": 2, "magnetic_order": "none"}, "notes_on_the_results": {"notes": ["Every transition is moved up by 1.22 eV, which makes the least direct gap 4.41 eV, as in HSE06. That is also its band gap.", "The transition across r²SCAN's least direct gap, at Γ, is forbidden or nearly so: its Kane energy 2|p|²/m is under 0.01 eV. The first transition at that point whose mean Kane energy is 1 eV or more lies 0.56 eV higher.", "The polarisations' onsets lie close together: their spread, from where one reaches 1 per μm to where all do, is 0.04 eV.", "Up to 11 eV, the mean ε₂, smoothed by 0.1 eV, has peaks of 4.5 at 6.5 eV, 3.5 at 8.1 eV, 5.4 at 8.8 eV and 3.4 at 10.1 eV."]}, "run_times": {"this_property": ["HSE06 single point with band energies (38 atoms, 8 k-points, bands at 2 k-points): 36 s on 16 vCPUs (AMD EPYC).", "r²SCAN single point with independent-particle optics (38 atoms, 24 k-points, 12-point k-mesh for the optics, 335 bands, k·p interpolation between the k-points): 4.3 min on 4 vCPUs (AMD EPYC).", "r²SCAN single point with independent-particle optics (38 atoms, 24 k-points, 1 k-point for the optics, 115 empty bands): 67 s on 4 vCPUs (AMD EPYC).", "Together these used 31 vCPU-minutes."]}}